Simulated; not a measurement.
{"formula": "RaNp2F11", "space_group": "Ibam", "property": "Mössbauer parameters", "of": {"nucleus": "237Np"}, "method": {"name": "r²SCAN", "program": "dft", "known_error": "In our tests its isomer shifts missed 6 measured ones by 6 mm/s on average, of a range of 92."}, "notes": ["The parameters are for atoms at rest. They are calculated with harder PAW data than usual. Velocities are for the γ ray of 59.54 keV. They are calculated without the U, on the structure and in the magnetic order that r²SCAN+U gave. The coupling is eQVzz, for the ground level's tabulated quadrupole moment Q of +3886 mb (Stone, IAEA, INDC(NDS)-0833, 2021).", "The isomer shift is against NpAl₂, from the density at the nucleus by a straight line that is fitted to the measured shifts of 6 sites. So few sites, of which only one is in a metal, make the known error itself unsure. The one of Np(VI) was missed by 16 mm/s when it was left out of the fit. We haven't compared this nucleus's calculated couplings with measured ones.", "Spin–orbit coupling is left out, which can move the gradients at and beside Np. In our tests it moved some heavy elements' by next to nothing, and Bi's in Bi₂Se₃ by over half.", "The gradients are those of the magnetic state, whose order, uneven filling of the orbitals or slight distortion can give a site a gradient or an asymmetry that the structure's symmetry forbids.", "The remaining notes are on the crystal's structure and ground state.", "Nearly all the compounds of Ra from which the hull is built are copies of like elements' compounds, so a missing competing phase is likelier than usual.", "The ground state's moments on neptunium are the spins alone, without the orbital moments that spin–orbit coupling brings. The real moments on neptunium, and their order, may be quite different, or they may vanish.", "r²SCAN+U can choose the wrong magnetic order, or give one to a crystal that really has none."], "caution": "The crystal's structure or ground state is in some doubt; see the notes after the results.", "structure": {"cell": {"a": 8.466, "b": 10.783, "c": 12.611}, "sites": [["Ra", "4a", 0, 0, 0.25], ["Np", "8j", 0.1422, 0.321, 0], ["F", "4d", 0.5, 0, 0], ["F", "8j", 0.1355, 0.7164, 0], ["F", "16k", 0.0901, 0.197, 0.125], ["F", "16k", 0.2423, 0.0748, 0.3815]], "relaxed_in": "r²SCAN+U (U = 1 eV on Np)", "starting_structure": "a guess, made by putting other elements into another crystal's structure, with its cell estimated from like compounds, by learned potentials and a fit to DFT's volumes"}, "values": {"sites": {"Np": {"isomer_shift_mm_per_s": -23, "quadrupole_coupling_mm_per_s": null}}}, "ground_state": {"method": "r²SCAN+U", "program": "dft", "energy_above_hull_meV_per_atom": 0, "magnetic_order": "ferromagnetic", "kind_of_order_is_decided_in_this_method": false}, "notes_on_the_results": {"notes": ["At Np the calculation gives a quadrupole coupling eQVzz of −29.79 mm/s, from Vzz = −15.2 at 47° to its shortest bond (to F) and η = 0.68, with Vzz in 10²¹ V/m².", "No quadrupole coupling is given as a value, since the f shell may be partly filled, and this calculation can't be relied on for which of its orbitals are filled.", "No hyperfine field is given, since at Np it usually comes mostly from the 5f electrons' orbital moment, which needs spin–orbit coupling.", "The remaining notes are on the crystal's structure and ground state.", "The magnetic order is undecided, since the lowest states are too close to rank with confidence.", "The electrons with a U may settle in several states, and this is the lowest that a search found in this cell.", "The ground state's Fermi level lies less than 0.1 eV above a gap of about 0.7 eV, with 2 electrons between them for every 28 atoms, and less than 0.1 eV below a gap of about 1.7 eV, with 2 holes between them for every 28 atoms.", "The crystal comes out as a metal with its U, which suits insulators: a U favours moments, and an order of charges or orbitals that would open a gap can be missed."]}, "run_times": {"this_property": ["r²SCAN single point, 2 runs (28 atoms, spin-polarised): 61 s (3×3×3 k-mesh) and 2.7 min (144 k-points) on 16 vCPUs (Intel Xeon).", "r²SCAN single point with electric field gradients, 2 runs (28 atoms, spin-polarised, 800 eV cutoff): 4.3 min (96 k-points) and 6.2 min (192 k-points) on 16 vCPUs (Intel Xeon).", "Together these used 3.8 vCPU-hours."]}}